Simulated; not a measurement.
{"formula": "RbLiPaS3", "space_group": "P2_1/m", "property": "effective masses", "method": {"name": "r²SCAN+rVV10 without spin–orbit coupling or phonons, as the bare bands' conductivity masses, averaged over each edge's carriers at 300 K", "program": "The DFT code and BoltzTraP2 26.3.1"}, "notes": ["A carrier's mass is the harmonic mean over directions.", "The distance to the next band is the least at one k-point, among the states within 0.1 eV of the edge.", "The masses are averaged over magnetic domains.", "The moments are held in their order, which a real crystal may have lost at 300 K. Another order, even of nearly the same energy, can halve or double a heavy mass.", "Values are capped at 50 mₑ. A heavier mass is only rough, and the interpolation's noise can make it far too light.", "In reality an actinide's 5f bands are much changed by spin–orbit coupling and by correlation, which are left out, so the figures for any edge that is made of them are only a rough guide.", "The remaining notes are on the crystal's structure and ground state.", "Few compounds of Pa have been made, so a missing competing phase is likelier than usual.", "A partly filled 5f shell has several states in r²SCAN, and a calculation can end in one that is up to 0.1 eV per atom above the lowest, with another gap and another ranking of the magnetic orders.", "r²SCAN puts the filled 5f levels of protactinium too high and the empty ones too low, so the real gap may be much wider than r²SCAN's.", "With spin–orbit coupling a gap in r²SCAN+rVV10 is usually too narrow, so it needn't be nearer the real one than the gap without.", "r²SCAN+rVV10 can choose the wrong magnetic order, or give one to a crystal that really has none."], "caution": "Some of these results are doubtful; see the notes after them.", "values": {"electron_mass_mₑ": 14, "electron_masses_by_direction_mₑ": {"along b": 6.0, "at 3° from the normal to the bc plane": 31, "at 3° from c": "over 50"}, "electron_density_of_states_mass_mₑ": 8.9, "effective_density_of_conduction_states_at_300_K_per_cm3": 6.7e+20, "distance_to_the_next_conduction_band_of_its_spin_eV": 0.06, "hole_mass_mₑ": "over 50", "hole_masses_by_direction_mₑ": {"at 2° from a": "over 50", "along b": "over 50", "at 2° from the normal to the ab plane": "over 50"}, "hole_density_of_states_mass_mₑ": 20, "effective_density_of_valence_states_at_300_K_per_cm3": 2.2e+21, "distance_to_the_next_valence_band_of_its_spin_eV": 0.08}, "structure": {"cell": {"a": 8.883, "b": 4.14, "c": 9.216, "beta": 106.48}, "sites": [["Rb", "2e", 0.2067, 0.25, 0.2555], ["Li", "2e", 0.078, 0.25, 0.5934], ["Pa", "2e", 0.6807, 0.25, 0.1574], ["S", "2e", 0.1277, 0.25, 0.8676], ["S", "2e", 0.5327, 0.25, 0.8446], ["S", "2e", 0.8034, 0.25, 0.4546]], "relaxed_in": "r²SCAN+rVV10", "starting_structure": "a calculated one from the Alexandria database"}, "ground_state": {"method": "r²SCAN+rVV10", "program": "dft", "energy_above_hull_meV_per_atom": 30, "magnetic_order": "antiferromagnetic"}, "notes_on_the_results": {"notes": ["Electrons: 6.03 mₑ along b, 30.7 at 3° from the normal to the bc plane and 120 at 3° from c, with a harmonic mean of 14.5. Their density-of-states mass, with all bands and valleys, is 8.91 mₑ. At the edge's own wavevector, the next band of its spin lies 0.13 eV higher. Among the states within 0.1 eV of the edge, that vertical distance falls to about 0.06 eV.", "Holes: 96 mₑ at 2° from a, 600 along b and 1300 at 2° from the normal to the ab plane, with a harmonic mean of 230. Their density-of-states mass, with all bands and valleys, is 19.8 mₑ. At the edge's own wavevector, the next band of its spin lies 0.10 eV lower. Among the states within 0.1 eV of the edge, that vertical distance falls to about 0.08 eV.", "The gap of these bands, 0.66 eV, is well under HSE06's, 2.13, so their edges may be other states than the real ones, or have other shapes.", "The magnetic cell is twice as large as the crystal's primitive cell. That folds the bands, so the next band can be the same one, brought from another wavevector.", "The remaining notes are on the crystal's structure and ground state.", "The crystal lies 30 meV per atom above another structure of this formula, one from OQMD in space group Cmcm.", "The ground state's moments on protactinium are the spins alone, without the orbital moments that spin–orbit coupling brings. The real moments on protactinium, and their order, may be quite different, or they may vanish."], "on_the_method": {"known_error": "We have no test on magnets or on bands as narrow as its electrons' and holes', whose masses depend strongly on the functional, and whose real carriers often hop as small polarons."}}, "run_times": {"this_property": ["r²SCAN+rVV10 single point with band energies, 5 runs (24 atoms, 72 k-points, spin-polarised): from 44 s (bands at 1 k-point) to 3.4 min (bands at 320 k-points) on 16 vCPUs (Intel Xeon), summing to 11 min.", "BoltzTraP2, band interpolation and Boltzmann transport (24 atoms, 20 bands, 227 irreducible k-points): 5 s on 4 vCPUs (AMD EPYC).", "Together these used 2.9 vCPU-hours."]}}